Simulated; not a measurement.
{"formula": "Ta2NiB2", "space_group": "Immm", "property": "plasma frequency and Fermi velocity", "method": {"name": "r²SCAN", "program": "The DFT code and BoltzTraP2 26.3.1", "known_error": "In our tests on 28 metals, its plasma frequencies missed the measured ones by 13% in the median and were mostly too high, most of all in the magnets Fe and FeSn, at 1.7 and 2.6 times the measured."}, "notes": ["BoltzTraP2 interpolated the bands from 560 irreducible k-points. The sums over the Fermi surface are at 300 K, without spin–orbit coupling. The plasma frequency is Drude's, unscreened. All electrons are taken to have one mean free path λ, which isn't calculated. Correlations that make electrons heavier are left out."], "values": {"plasma_frequency_eV": 4.58, "rms_fermi_velocity_1e5_m_per_s": 4.63, "resistivity_times_mean_free_path_1e-16_ohm_m2": 11.2, "lowest_plasma_frequency_eV": 3.78, "highest_plasma_frequency_eV": 5.3, "resistivity_times_mean_free_path_along_best_axis_1e-16_ohm_m2": 8.59, "resistivity_times_mean_free_path_along_worst_axis_1e-16_ohm_m2": 16.7}, "structure": {"cell": {"a": 3.246, "b": 4.663, "c": 7.263}, "sites": [["Ta", "4i", 0, 0, 0.2941], ["Ni", "2b", 0, 0.5, 0.5], ["B", "4g", 0, 0.3015, 0]], "relaxed_in": "r²SCAN", "starting_structure": "a calculated one from the Alexandria database"}, "ground_state": {"method": "r²SCAN", "program": "dft", "energy_above_hull_meV_per_atom": 29, "magnetic_order": "none"}, "notes_on_the_results": {"notes": ["The plasma frequency is 5.30 eV along a, 4.55 along b and 3.78 along c, with a root mean square of 4.58. On their own k-mesh, these sums have 0.41 states per eV and atom at the Fermi level.", "The resistivity times λ is 8.59 × 10⁻¹⁶ Ω m² along a, 10.9 along b and 16.7 along c, with a harmonic mean of 11.2."]}, "run_times": {"this_property": ["r²SCAN single point with band energies, 3 runs (5 atoms, 864 k-points): from 7 s (bands at 244 k-points) to 12 s (bands at 560 k-points) on 4 vCPUs (AMD EPYC), summing to 29 s.", "BoltzTraP2, band interpolation and Boltzmann transport, 2 runs (5 atoms, 3 bands): 5 s (244 irreducible k-points) and 6 s (560 irreducible k-points) on 4 vCPUs (AMD EPYC).", "Together these used 2.7 vCPU-minutes."]}}